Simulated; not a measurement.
{"formula": "Cs2NaBiF6", "space_group": "Fm-3m", "property": "electronic permittivity and Born charges", "method": {"name": "HSE06 perturbation theory, with the ions held, on the structure from r²SCAN", "program": "dft", "known_error": "In our tests of HSE06 on 19 crystals without moments, the electronic permittivity was typically 2% from the measured one, and at worst 35% too low."}, "notes": ["The indices and the reflectance, at normal incidence, hold well below the gap and above the vibrations, and the polarisability is by Clausius and Mossotti's relation.", "Tensors have x along a and y in the plane of a and b, and a Born tensor is that of the atom at its site's listed position, with a row for each direction of the field.", "The structure's stability wasn't tested in HSE06.", "The values leave out spin–orbit coupling.", "The remaining notes are on the crystal's structure and ground state.", "Without spin–orbit coupling, the gap in r²SCAN of a compound of Pb, Bi or Po can be far wider than the real one, as it is in PbTe and Bi₂Te₃.", "With spin–orbit coupling a gap in r²SCAN is usually too narrow, so it needn't be nearer the real one than the gap without."], "structure": {"cell": {"a": 9.154}, "sites": [["Cs", "8c", 0.25, 0.25, 0.25], ["Na", "4a", 0, 0, 0], ["Bi", "4b", 0.5, 0.5, 0.5], ["F", "24e", 0.2524, 0, 0]], "relaxed_in": "r²SCAN", "starting_structure": "a measured one from the Crystallography Open Database"}, "values": {"electronic_permittivity": 2.35, "refractive_index": 1.53, "principal_refractive_indices": [1.532, 1.532, 1.532], "birefringence": 0.0, "reflectance_below_the_gap": 0.044, "electronic_polarisability_Å3_per_formula_unit": 14.2, "electronic_permittivity_tensor": [[2.35, 0, 0], [0, 2.35, 0], [0, 0, 2.35]], "born_charges_e": [{"site": "Cs", "mean": 1.31}, {"site": "Na", "mean": 1.28}, {"site": "Bi", "mean": 3.72}, {"site": "F", "mean": -1.27, "tensor": [[-1.98, 0, 0], [0, -0.91, 0], [0, 0, -0.91]]}]}, "ground_state": {"method": "r²SCAN", "program": "dft", "energy_above_hull_meV_per_atom": 0, "magnetic_order": "none"}, "run_times": {"this_property": ["HSE06 single point (10 atoms, 16 k-points): 7 s on 16 vCPUs (AMD EPYC).", "HSE06 DFPT permittivity and Born charges with their ground state (10 atoms, 16 k-points, further k-points of its own for the field's response): 12 s on 16 vCPUs (AMD EPYC).", "Together these used 5.1 vCPU-minutes."]}}